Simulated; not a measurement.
{"formula": "Ag2AuInBr6", "space_group": "R3", "property": "band gap", "method": {"name": "HSE06, without phonons or spin–orbit coupling, but for the values that name the coupling", "program": "dft", "known_error": "In our tests on 80 compounds of Cu or Ag, HSE06 missed the measured gap by 0.35 eV on average, and was usually too narrow."}, "notes": ["The change that spin–orbit coupling makes to the gap is from HSE06 made self-consistent with it.", "Coordinates of k are in the reciprocal axes of the conventional cell."], "structure": {"cell": {"a": 7.12, "c": 18.513}, "sites": [["Ag", "3a", 0, 0, 0], ["Ag", "3a", 0, 0, 0.4165], ["Au", "3a", 0, 0, 0.1557], ["In", "3a", 0, 0, 0.7397], ["Br", "9b", 0.0381, 0.6804, 0.4968], ["Br", "9b", 0.0403, 0.3417, 0.3247]], "relaxed_in": "r²SCAN+rVV10", "starting_structure": "a calculated one from the Alexandria database"}, "values": {"band_gap_eV": 2.1, "gap_type": "indirect", "valence_top_at": "zone-boundary point k = (0, 0, 1.5)", "conduction_bottom_at": "Γ", "least_direct_gap_eV": 2.2, "least_direct_gap_at": "Γ", "band_gap_with_spin_orbit_eV": 2.05, "least_direct_gap_with_spin_orbit_eV": 2.13}, "ground_state": {"method": "r²SCAN+rVV10", "program": "dft", "energy_above_hull_meV_per_atom": 53, "band_gap_eV": 1.33, "band_gap_with_spin_orbit_eV": 1.25, "magnetic_order": "none"}, "run_times": {"this_property": ["HSE06 single point (10 atoms, 4×4×4 k-mesh): 29 s on 16 vCPUs (Intel Xeon).", "HSE06 single point with band energies (10 atoms, 16 k-points, bands at 1 k-point): 24 s on 16 vCPUs (Intel Xeon).", "HSE06+SOC single point with band energies (10 atoms, 16 k-points, bands at 1 k-point): 39 s on 16 vCPUs (AMD EPYC).", "Together these used 25 vCPU-minutes."]}}